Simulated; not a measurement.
{"formula": "Cu2AgIn", "space_group": "Fm-3m", "property": "plasma frequency and Fermi velocity", "method": {"name": "r²SCAN", "program": "The DFT code and BoltzTraP2 26.3.1", "known_error": "In our tests on 28 metals, its plasma frequencies missed the measured ones by 13% in the median and were mostly too high, most of all in the magnets Fe and FeSn, at 1.7 and 2.6 times the measured."}, "notes": ["BoltzTraP2 interpolated the bands from 120 irreducible k-points. The sums over the Fermi surface are at 300 K, without spin–orbit coupling. The plasma frequency is Drude's, unscreened. All electrons are taken to have one mean free path λ, which isn't calculated. Correlations that make electrons heavier are left out."], "structure": {"cell": {"a": 6.253}, "sites": [["Cu", "8c", 0.25, 0.25, 0.25], ["Ag", "4a", 0, 0, 0], ["In", "4b", 0.5, 0.5, 0.5]], "relaxed_in": "r²SCAN", "starting_structure": "a calculated one from the Alexandria database"}, "values": {"plasma_frequency_eV": 8.96, "rms_fermi_velocity_1e5_m_per_s": 13.5, "resistivity_times_mean_free_path_1e-16_ohm_m2": 8.32}, "ground_state": {"method": "r²SCAN", "program": "dft", "energy_above_hull_meV_per_atom": 69, "magnetic_order": "none"}, "notes_on_the_results": {"notes": ["On their own k-mesh, these sums have 0.26 states per eV and atom at the Fermi level."]}, "run_times": {"this_property": ["r²SCAN single point with band energies, 3 runs (4 atoms, 9×9×9 k-mesh): from 7 s (bands at 56 k-points) to 14 s (bands at 320 k-points) on 4 vCPUs (Intel Xeon), summing to 31 s.", "BoltzTraP2, band interpolation and Boltzmann transport, 2 runs (4 atoms, 3 bands): 8 s (56 irreducible k-points) and 8 s (120 irreducible k-points) on 4 vCPUs (AMD EPYC).", "Together these used 3.1 vCPU-minutes."]}}